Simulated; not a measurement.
{"formula": "BaTi2O5", "space_group": "Pnma", "property": "point defect", "of": {"defect": "F on O's site", "site": ["O", "4c", 0.0996, 0.25, 0.9246]}, "method": {"name": "HSE06 supercell at one k-point, with the atoms held where r²SCAN left them after a search in PBEsol, and corrected for its size", "program": "VASP 6.6.1, with our DFT code for the band gap and the permittivities, and pydefect 0.10.1 for the correction", "known_error": "Twenty donors' levels were 0.13 eV from measured ones on average, but the eight deeper than 0.1 eV were 0.3 off and the worst 1.2."}, "notes": ["Only the nearest neighbours are listed, so longer bonds may be left out.", "In such a compound of Ti, HSE06's gap may be too wide as well as too narrow, and the levels' depths err with it.", "The remaining notes are on the crystal's structure and ground state.", "In a wide-gap oxide of Ti, V, Nb, Ta, Mo or W, the gap in r²SCAN is typically 0 to 15% below the measured edge of absorption, by our tests."], "caution": "Some of these results are doubtful; see the notes after them.", "structure": {"cell": {"a": 10.304, "b": 3.919, "c": 10.913}, "sites": [["Ba", "4c", 0.05, 0.25, 0.177], ["Ti", "4c", 0.1468, 0.25, 0.5923], ["Ti", "4c", 0.2662, 0.25, 0.8974], ["O", "4c", 0.0996, 0.25, 0.9246], ["O", "4c", 0.1992, 0.25, 0.417], ["O", "4c", 0.2654, 0.25, 0.7201], ["O", "4c", 0.3258, 0.25, 0.0694], ["O", "4c", 0.4893, 0.25, 0.8508]], "relaxed_in": "r²SCAN", "starting_structure": "a calculated one from the Materials Project"}, "values": {"host_band_gap_eV": 4.54, "stable_charges": [1, 0], "further_charges_may_be_stable": true, "transition_levels": [{"charges": "+1/0", "above_valence_band_eV": 3.83, "below_conduction_band_eV": 0.7}]}, "ground_state": {"method": "r²SCAN", "program": "our DFT code", "energy_above_hull_meV_per_atom": 1, "magnetic_order": "none"}, "notes_on_the_results": {"notes": ["Charges from +1 to −1 were calculated, in a supercell of 96 atoms whose images lie 10.3 Å apart. There, at one mean-value k-point, away from Γ, VASP relaxed nine defect structures with PBEsol, and then, with r²SCAN, the best at each charge that the defect held. A relaxation stops, often at its first step in the second functional, once it is predicted to gain under 4 meV more in the first or 8 meV in the second, and that gain is counted. One that runs out of steps may have up to 50 meV left. The size correction (after Kumagai and Oba) uses a static permittivity of 15 to 25 by axis. Of three sites it is on the one that is lowest at a charge of +1, by 0.63 and 0.70 eV in PBEsol. Its other charges were started only there, and on another site its levels may differ. Of the five sites that O has, only three were calculated.", "VASP then ran HSE06 on two of the defect's structures and on the perfect cell, with the atoms held. Those are the states that were stable in r²SCAN or might become so, and the hybrid hasn't tested any other charge. The valence-band top is the perfect cell's highest level, moved by r²SCAN's step from its k-point to the true top, and the gap of 4.5 eV is HSE06's by our DFT code.", "As the Fermi level rises through the gap, the defect's charge goes from +1 to 0. (+1/0) lies 3.83 eV above the valence-band top and 0.70 eV below the conduction-band bottom. No negative state was found to be stable in the gap (but no starting structure put a second electron into the first one's distortion).", "Counting from the valence-band top, the study from r²SCAN's energies, in the same gap, has (+1/0) at 3.83 eV. That study's energy at a charge of 0 isn't plain r²SCAN's, whose self-interaction tends to spread a carrier. The trapped electron's energy is taken from its orbital, as calculated in the same structure without that carrier.", "At a charge of +1, it has 1 Ti at 2.05 Å and 3 Ba at 2.77 to 2.82 Å, where O had 1 Ti at 1.74 Å and 3 Ba at 2.73 to 2.80 Å. At a charge of 0, with one unpaired electron and 78% of the atoms' spin on one Ti, it has 1 Ti at 2.05 Å and 3 Ba at 2.76 to 2.79 Å, where O had 1 Ti at 1.74 Å and 3 Ba at 2.73 to 2.80 Å.", "With self-interaction taken out, the study in r²SCAN traps an electron 0.70 eV from the conduction-band bottom, at a charge of 0. Methods can differ by half an eV or more on such a carrier, even on one structure.", "At a charge of −1 the extra electrons spread widely from each of the search's usual starting structures that settled in PBEsol, whose conduction band lies too low. So three distorted starting structures were relaxed again at a k-point where that band lies 0.25 eV higher. None gave a settled structure with those electrons localised in the gap. A DX centre isn't ruled out."]}, "run_times": {"this_property": ["Our DFT code, r²SCAN single point (32 atoms, 24 k-points): 22 s on 4 vCPUs (AMD EPYC).", "Our DFT code, HSE06 single point with band energies (32 atoms, 12 k-points, bands at 1 k-point): 1.8 min on 16 vCPUs (AMD EPYC).", "Our DFT code, r²SCAN single point with band energies (32 atoms, 48 k-points, bands at 4 k-points): 11 s on 16 vCPUs (AMD EPYC).", "Our DFT code, r²SCAN DFPT Γ-point phonons, permittivity and Born charges with their ground state (32 atoms, 24 k-points, further k-points of its own for the field's response): 1.7 min on 16 vCPUs (AMD EPYC).", "pydefect, finite-size charge corrections, 12 runs: 2 to 3 s each on 4 vCPUs (AMD EPYC), summing to 29 s.", "Its runs, timed or not, include those on the perfect crystal, and the semilocal search for the defect's structures."]}}